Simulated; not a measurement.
{"formula": "Cs2KMnF6", "space_group": "I4/mmm", "property": "the elastic constants, and the bulk, shear and Young's moduli, in HSE06+D3", "method": {"name": "small strains in HSE06, starting from the crystal as relaxed in HSE06+D3", "program": "dft", "run_in": "HSE06+D3", "as_run": ["The DFT code strained the relaxed crystal in HSE06+D3. Its stresses aren't corrected for its coarse k-mesh, since we make no such correction for a magnetic insulator."], "by_quantity": ["elastic constant C₁₁, elastic constant C₁₂, elastic constant C₁₃, elastic constant C₃₃, elastic constant C₄₄, elastic constant C₆₆: HSE06+D3; in the listed cell's axes, as a mean over any domains of the calculated I4/mmm structure"], "in_general": "The crystal is relaxed in HSE06, with D3 dispersion if its ground state is in HSE06+D3 or has layers, chains or molecules, and strained slightly along each independent direction, in its magnetic order. Each cell's atoms are relaxed on a coarse k-mesh, and r²SCAN's change of stress on a fine one corrects for that, except in magnetic, correlated or nearly gapless insulators. The moduli are Hill's means at 0 K. The DFT code relaxes the crystal and each strained cell's atoms, and gives the stresses. Our own scripts combine them and fit the constants."}, "notes": ["The DFT code strained the relaxed crystal in HSE06+D3. Its stresses aren't corrected for its coarse k-mesh, since we make no such correction for a magnetic insulator."], "structure": {"cell": {"a": 6.256, "c": 9.295}, "sites": [["Cs", "4d", 0, 0.5, 0.25], ["K", "2a", 0, 0, 0], ["Mn", "2b", 0, 0, 0.5], ["F", "4e", 0, 0, 0.2742], ["F", "8h", 0.2896, 0.2896, 0]], "relaxed_in": "HSE06+D3", "starting_structure": "a calculated one from the Materials Project"}, "values": {"bulk_modulus_in_HSE06+D3_in_GPa": 39, "shear_modulus_in_HSE06+D3_in_GPa": 19, "Young's_modulus_in_HSE06+D3_in_GPa": 50}, "notes_on_the_results": {"notes": ["Elastic constants in GPa (atoms relaxed under strains of about 1%, x along a and y in the plane of a and b): C₁₁ = 64.5, C₁₂ = 34.1, C₁₃ = 20.5, C₃₃ = 73.7, C₄₄ = 16.1, C₆₆ = 25.8.", "A polycrystal, by Hill's mean: bulk modulus 39.2 GPa, shear modulus 19.5 GPa, Young's modulus 50.1 GPa, Poisson's ratio 0.29."]}, "run_times": {"this_calculation": ["HSE06+D3 relaxation in a fixed cell for the elastic constants, 5 runs (20 atoms, 18 k-points, spin-polarised): from 31 s (2 steps) to 1.7 min (6 steps) on 16 vCPUs, summing to 4.5 min."]}}